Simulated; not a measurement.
{"formula": "Tl6TeS2", "space_group": "P31m", "property": "effective masses", "method": {"name": "r²SCAN+rVV10 without spin–orbit coupling or phonons, as the bare bands' conductivity masses, averaged over each edge's carriers at 300 K", "program": "The DFT code and BoltzTraP2 26.3.1", "known_error": "Without spin–orbit coupling, masses in compounds of Tl, Pb, Bi, Po or At can be far off, and in our tests on two lead chalcogenides were about four times the measured ones or more."}, "notes": ["A carrier's mass is the harmonic mean over directions.", "The distance to the next band is the least at one k-point, among the states within 0.1 eV of the edge.", "Spin–orbit coupling on its heavy atoms can change the masses markedly.", "Coordinates of k are in the reciprocal axes of the conventional cell.", "The remaining notes are on the crystal's structure and ground state.", "Without spin–orbit coupling, a narrow gap in r²SCAN+rVV10 of a compound of Sb, Te, Hg or Tl can be too wide as well as too narrow.", "With spin–orbit coupling a gap in r²SCAN+rVV10 is usually too narrow, so it needn't be nearer the real one than the gap without."], "caution": "The crystal's structure or ground state is in some doubt; see the notes after the results.", "structure": {"cell": {"a": 7.201, "c": 6.153}, "sites": [["Tl", "3c", 0.2858, 0, 0], ["Tl", "3c", 0.5718, 0, 0.4592], ["Te", "1a", 0, 0, 0.5743], ["S", "2b", "1/3", "2/3", 0.782]], "relaxed_in": "r²SCAN+rVV10", "starting_structure": "a calculated one, made by putting other elements into a structure from the Materials Project or the Crystallography Open Database and relaxing it with the learned potential PET-OMat"}, "values": {"electron_mass_mₑ": 0.66, "electron_masses_by_direction_mₑ": {"in the ab plane": 0.77, "along c": 0.51}, "electron_density_of_states_mass_mₑ": 1.6, "effective_density_of_conduction_states_at_300_K_per_cm3": 5e+19, "conduction_bottom_at": "near k = (0.08, 0.01, 0)", "distance_to_the_next_conduction_band_eV": 0.48, "hole_mass_mₑ": 0.5, "hole_masses_by_direction_mₑ": {"in the ab plane": 2.6, "along c": 0.19}, "hole_density_of_states_mass_mₑ": 2.2, "effective_density_of_valence_states_at_300_K_per_cm3": 8.3e+19, "valence_top_at": "near k = (0.64, −0.3, 0.49)", "distance_to_the_next_valence_band_eV": 0.21}, "ground_state": {"method": "r²SCAN+rVV10", "program": "dft", "energy_above_hull_meV_per_atom": 7, "magnetic_order": "none"}, "notes_on_the_results": {"notes": ["The remaining notes are on the crystal's structure and ground state.", "The crystal's relaxation moved far from the starting structure."]}, "run_times": {"this_property": ["r²SCAN+rVV10 single point with band energies, 2 runs (9 atoms, 4×4×4 k-mesh): 6 s (bands at 2 k-points) and 11 s (bands at 37 k-points) on 4 vCPUs (AMD EPYC).", "r²SCAN+rVV10 single point with band energies, 5 runs (9 atoms, 4×4×4 k-mesh): from 10 s (bands at 256 k-points) to 29 s (bands at 216 k-points) on 16 vCPUs, summing to 1.7 min.", "BoltzTraP2, band interpolation and Boltzmann transport (9 atoms, 5 bands, 727 irreducible k-points): 35 s on 4 vCPUs (AMD EPYC).", "Together these used 30 vCPU-minutes."]}}